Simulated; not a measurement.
{"formula": "SrAg2Se2", "space_group": "P-3m1", "property": "orbital make-up of the electronic states", "method": {"name": "r²SCAN+rVV10, with Löwdin's projections of the states", "program": "our DFT code", "known_error": "In our tests on 61 crystals, our DFT code and VASP agreed within 0.05 eV on a centre and 1 point on a share nine times in ten, but another choice of orbitals often changes a share by 10 to 60% of itself, and typically moves a centre by 0.1 eV, or by 0.3 for an early metal's d and 0.7 for a metal's p."}, "notes": ["Our DFT code projects the states on free atoms' orbitals, made orthogonal by Löwdin's method, and our own script averages over energy, so counts and shares are approximate.", "A shell's centre is the mean energy of the middle 80% of its filled states, over all its element's atoms, and its marks are the means around their 10% and 90% points. Its count includes its share of the bonds, so a formally empty shell has one too.", "Energies are from the valence-band top, and states are counted down to −12 eV, or −17 for Se 4p. A shell may have gaps between its marks, so its centre is a mean and needn't be a level. Weight in a distant band can pull a mark far out, and the centre too.", "The shares of the highest filled and the lowest empty state are means over any states that are degenerate with them. Those within 0.3 eV can differ, since a flatter band nearby can outweigh that state.", "The empty d shell of Sr is projected on for the shares, and not for the counts.", "The d shell of Sr is wide enough to take in part of the neighbours' states, so its weight in the filled states can be too high.", "These states are calculated without spin–orbit coupling, which would split Se 4p.", "The remaining notes are on the crystal's structure and ground state.", "r²SCAN+rVV10 puts Cu's and Ag's filled d levels too high, so such a compound's gap is typically 0.6 to 1.1 eV too narrow, and can close."], "caution": "Some of these results are doubtful; see the notes after them.", "structure": {"cell": {"a": 4.41, "c": 7.231}, "sites": [["Ag", "2d", "1/3", "2/3", 0.3822], ["Sr", "1a", 0, 0, 0], ["Se", "2d", "1/3", "2/3", 0.76]], "relaxed_in": "r²SCAN+rVV10", "starting_structure": "a calculated one, made by putting other elements into a structure from the Materials Project or the Crystallography Open Database and relaxing it with the learned potential PET-OMat"}, "values": {"filled_shells": {"Ag 4d": {"electrons_per_atom": 9.9, "centre_eV": -3.52, "lower_mark_eV": -4.5, "upper_mark_eV": -1.8}, "Se 4p": {"electrons_per_atom": 5.2, "centre_eV": -2.54, "lower_mark_eV": -4.6, "upper_mark_eV": -0.6}}, "shares_within_0.3_eV_of_the_valence_band_top_percent": {"Se 4p": 72, "Ag 4d": 23, "Sr 4d": 2, "the rest": 2}, "shares_within_0.3_eV_of_the_conduction_band_bottom_percent": {"Se 4p": 14, "Sr 4d": 1, "Ag 4d": 1, "the rest": 85}, "shares_of_the_highest_filled_state_percent": {"Se 4p": 77, "Ag 4d": 21, "the rest": 1}, "shares_of_the_lowest_empty_state_percent": {"Se 4p": 5, "Sr 4d": 1, "the rest": 94}}, "ground_state": {"method": "r²SCAN+rVV10", "program": "our DFT code", "energy_above_hull_meV_per_atom": 12, "magnetic_order": "none"}, "notes_on_the_results": {"notes": ["The rest of the states lies in shells that aren't named, such as most elements' outer s, or in no orbital, as between the atoms. At the conduction-band bottom it is so large that the named shells are a poor description. Most metals' empty p shells aren't projected on, so their neighbours' counts and shares take in part of that weight."]}, "run_times": {"this_property": ["Our DFT code, r²SCAN+rVV10 single point with density of states, 2 runs (5 atoms, 256 k-points, 1,800-point k-mesh for the density of states): 8 s each on 16 vCPUs (AMD EPYC).", "Of these, the runs added for the analysis of the shells (methods run: r²SCAN+rVV10) used 2.1 vCPU-minutes.", "Of these, the runs added for the analysis of the band edges (methods run: r²SCAN+rVV10) used 2.1 vCPU-minutes.", "A calculation may also rest on runs that weren't added for it."]}}